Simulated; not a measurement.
{"formula": "Ti2FeIr9", "space_group": "P4/mmm", "property": "relaxed structure and formation energy", "method": {"name": "r²SCAN", "program": "dft", "known_error": "On magnetic metals in our tests, it missed measured formation enthalpies by 0.08 eV per atom and volumes by 2% on average. Its competing phases and elements may have used any of our builds. Put on one zero, their energies agreed within 0.13 meV per atom in nine of ten, but about one magnetic run in fifty ended in another state."}, "notes": ["A learned potential took the relaxation's first steps, and DFT finished it. No distortion of lower symmetry was looked for, except any that an order of spins or orbitals brings, so the crystal may be unstable against one.", "The values with spin–orbit coupling rest on a further run, with no atom moved and the spins started along c. All the others leave it out.", "The hull is built from a list of measured and predicted phases of these elements, in the same method. Most of those were relaxed by a learned potential and then loosely by DFT, which in a few left the potential's cell as it was.", "In our tests the cohesive energies of 22 transition metals missed by 0.4 eV per atom on average, and a compound carries its elements' errors in proportion.", "The states at the Fermi level are averaged over about 0.1 eV.", "A label such as Ir1 counts that element's sites, in the structure's order.", "The formation energy is relative to ω-Ti (lower in r²SCAN than its usual form), ferromagnetic bcc Fe and fcc Ir.", "Our list of phases has no other structure of this formula, so none was compared.", "r²SCAN puts the magnetic metals Cr, Fe and Co too low in energy beside many of their compounds, so one that has been made can seem unstable, most of all where that element is among its competing phases. In our tests, the formation energies of CoSb, Co₂P, Zr₂Co, HfCo₂, FeGe, FeSi and Cr₃Si lay about 0.1 to 0.2 eV per atom above measured ones, but those of Pt's alloys with Cr or Fe (CrPt₃, FePt, FePt₃ and Fe₃Pt) lay about as far below.", "r²SCAN can give a metal moments that are too large, or that the real one lacks, and can choose the wrong order."], "values": {"formation_energy_eV_per_atom": -0.55, "energy_above_hull_meV_per_atom": 11, "cohesive_energy_eV_per_atom": 7.06, "band_gap_eV": 0.0, "states_at_fermi_level_per_eV_per_atom": 0.72, "unenhanced_sommerfeld_coefficient_mJ_per_K2_per_mol_of_atoms": 1.7, "density_g_per_cm3": 18.44, "volume_Å3_per_atom": 14.12, "magnetic_order": "ferromagnetic", "kind_of_order_is_decided_in_this_method": true, "net_moment_μB_per_formula_unit": 3.11, "formation_energy_with_spin_orbit_eV_per_atom": -0.547, "band_gap_with_spin_orbit_eV": 0.0, "states_at_fermi_level_with_spin_orbit_per_eV_per_atom": 0.77, "dimensions_of_bonding": 3, "is_polar": false, "nearest_neighbours_Å": {"Fe–Ir": 2.7, "Ir–Ir": 2.7, "Ti–Ir": 2.71}, "neighbours": {"Ti": "12 Ir (4 at 2.71 and 8 at 2.72 Å) [cuboctahedron]", "Fe": "12 Ir (8 at 2.70 and 4 at 2.71 Å) [cuboctahedron]", "Ir1": "8 Ir at 2.70 Å and 4 Fe at 2.71 Å [cuboctahedron]", "Ir2": "8 Ir (4 at 2.71 and 4 at 2.72 Å) and 4 Ti at 2.72 Å [cuboctahedron]", "Ir3": "4 Ti at 2.71 Å and 8 Ir (4 at 2.72 and 4 at 2.73 Å) [cuboctahedron]", "Ir4": "2 Fe at 2.70 Å, 8 Ir (2 at 2.70, 4 at 2.71 and 2 at 2.73 Å) and 2 Ti at 2.72 Å [cuboctahedron]"}, "shortest_distances_of_other_pairs_Å": {"Ti–Fe": 3.82, "Ti–Ti": 3.84, "Fe–Fe": 3.84}, "lowest_mixture_of_other_formulas": [{"formula": "TiIr3", "space_group": "Pm-3m", "share_of_atoms": 0.5, "formation_energy_eV_per_atom": -0.782, "structure_is_from": "the Materials Project"}, {"formula": "TiIr7", "space_group": "Fm-3m", "share_of_atoms": 0.333, "formation_energy_eV_per_atom": -0.409, "structure_is_from": "Alexandria"}, {"formula": "FeIr", "space_group": "Pm-3m", "share_of_atoms": 0.167, "formation_energy_eV_per_atom": -0.2, "structure_is_by_analogy": true}], "energy_above_that_mixture_meV_per_atom": 11}, "structure": {"cell": {"a": 3.837, "c": 11.509}, "sites": [["Ti", "2g", 0, 0, 0.3321], ["Fe", "1a", 0, 0, 0], ["Ir", "1c", 0.5, 0.5, 0], ["Ir", "2e", 0, 0.5, 0.5], ["Ir", "2h", 0.5, 0.5, 0.3327], ["Ir", "4i", 0, 0.5, 0.1645]], "relaxed_in": "r²SCAN", "before_relaxation": {"source": "a calculated one from the Alexandria database", "space_group": "P4/mmm", "cell": {"a": 3.86, "c": 11.597}, "sites": [["Ti", "2g", 0, 0, 0.3325], ["Fe", "1a", 0, 0, 0], ["Ir", "1c", 0.5, 0.5, 0], ["Ir", "2e", 0, 0.5, 0.5], ["Ir", "2h", 0.5, 0.5, 0.3324], ["Ir", "4i", 0, 0.5, 0.164]]}}, "run_times": {"relaxation_and_ground_state": ["The learned potential PET-OMat, first guess at the structure, which DFT may not use (12 atoms): 9 s on 4 vCPUs (AMD EPYC).", "r²SCAN single point, 6 runs (12 atoms): from 12 s (243 k-points, light settings) to 22 s (256 k-points, spin-polarised, light settings) on 4 vCPUs (AMD EPYC), summing to 1.7 min.", "r²SCAN single point, 9 runs (spin-polarised): from 9 s (12 atoms, 486 k-points) to 56 s (48 atoms, 64 k-points, light settings) on 16 vCPUs (AMD EPYC), summing to 3.2 min.", "r²SCAN relaxation (12 atoms, 256 k-points, spin-polarised, 5 steps): 18 s on 16 vCPUs (AMD EPYC).", "r²SCAN single point with band energies (12 atoms, 648 k-points, bands at 126 k-points, spin-polarised): 23 s on 16 vCPUs (AMD EPYC).", "r²SCAN single point with density of states (12 atoms, 128 k-points, 1,024-point k-mesh for the density of states, spin-polarised): 14 s on 16 vCPUs (AMD EPYC).", "r²SCAN+SOC single point with density of states (12 atoms, 128 k-points, 1,024-point k-mesh for the density of states): 53 s on 16 vCPUs (AMD EPYC).", "Together these used 88 vCPU-minutes."]}}